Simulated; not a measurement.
{"formula": "Cu2BeSiTe4", "space_group": "I-42m", "property": "point defect", "of": {"defect": "Ni on Cu's site"}, "method": {"name": "DD-RSH-CAM supercell at one k-point, with the atoms held where r²SCAN+rVV10 left them after a search in PBEsol, and corrected for its size", "program": "VASP 6.6.1, with our DFT code for the band gap and the permittivities, and pydefect 0.10.1 for the correction", "known_error": "Only four levels of V to Ni in semiconductors were checked, which were 0.5 eV from measured ones on average and up to 1.2."}, "notes": ["Charges from +3 to −1 were calculated, in a supercell of 48 atoms whose images lie 10.9 Å apart. There, at one mean-value k-point, away from Γ, VASP relaxed 23 defect structures with PBEsol, and then, with r²SCAN+rVV10, the best at each charge that the defect held. A relaxation stops, often at its first step in the second functional, once it is predicted to gain under 4 meV more in the first or 8 meV in the second, and that gain is counted. One that runs out of steps may have up to 50 meV left. The size correction (after Kumagai and Oba) uses a static permittivity of 11.9 to 12.0 by axis.", "Where Ni has a partly filled d or f shell, its levels are less sure, since its structures and spins come from semilocal functionals, and a hybrid too can misplace such a shell.", "Only the nearest neighbours are listed, so longer bonds may be left out.", "The remaining notes are on the crystal's structure and ground state.", "The ground state's two gaps alone don't show whether spin–orbit coupling has inverted the bands.", "r²SCAN+rVV10 puts Cu's and Ag's filled d levels too high, so such a compound's gap is typically 0.6 to 1.1 eV too narrow, and can close.", "With spin–orbit coupling a gap in r²SCAN+rVV10 is usually too narrow, unless the bands are inverted, so it needn't be nearer the real one than the gap without."], "caution": "Some of these results are doubtful; see the notes after them.", "structure": {"cell": {"a": 5.786, "c": 11.838}, "sites": [["Cu", "4d", 0, 0.5, 0.25], ["Be", "2a", 0, 0, 0], ["Si", "2b", 0, 0, 0.5], ["Te", "8i", 0.244, 0.244, 0.1245]], "relaxed_in": "r²SCAN+rVV10", "starting_structure": "a calculated one, made by putting other elements into a structure from the Materials Project or the Crystallography Open Database and relaxing it with the learned potential PET-OMat"}, "values": {"host_band_gap_eV": 0.94, "stable_charges": [1, 0], "transition_levels": [{"charges": "+1/0", "above_valence_band_eV": 0.54, "below_conduction_band_eV": 0.4}]}, "ground_state": {"method": "r²SCAN+rVV10", "program": "our DFT code", "energy_above_hull_meV_per_atom": 33, "magnetic_order": "none"}, "notes_on_the_results": {"notes": ["VASP then ran DD-RSH-CAM on four of the defect's structures and on the perfect cell, with the atoms held. Those are the states that were stable in r²SCAN or might become so, with any other spin that lay lowest in PBEsol but that neither of the two could hold, and the hybrid hasn't tested any other charge. The valence-band top is the perfect cell's highest level, moved by r²SCAN's step from its k-point to the true top, and the gap of 0.9 eV is DD-RSH-CAM's by our DFT code. These values leave out spin–orbit coupling, which narrows the ground state's gap by 0.16 eV. DD-RSH-CAM's share of exact exchange falls from 100% at short range to 9% at long range, which is the inverse of the crystal's electronic permittivity, and is half way between at 0.4 Å. In our tests DD-RSH-CAM gives Cu₂O its measured gap, but makes those of CuCl, CuBr and CuI 0.5 to 0.8 eV too wide.", "As the Fermi level rises through the gap, the defect's charge goes from +1 to 0. (+1/0) lies 0.54 eV above the valence-band top and 0.40 eV below the conduction-band bottom. No negative state was found to be stable in the gap.", "Counting from the valence-band top, the study from r²SCAN+rVV10's energies, in HSE06's gap of 0.8 eV, has (+1/0) at 0.10 eV; (0/−1) at 0.76 eV. That puts (+1/0) 0.72 eV and (0/−1) 0.05 eV below HSE06's conduction-band bottom.", "At a charge of +1, with two unpaired electrons and 93% of the atoms' spin on one Ni, it has 4 Te at 2.51 Å, where Cu had 4 Te at 2.53 Å. At a charge of 0, with one unpaired electron and 97% of the atoms' spin on one Ni, it has 4 Te at 2.48 to 2.51 Å, where Cu had 4 Te at 2.53 Å.", "In DD-RSH-CAM some of the charge is in a band at a charge of +3, so that state is left out.", "At a charge of +1, DD-RSH-CAM leaves a force of 1.0 eV/Å, net of any in the perfect cell, on an atom, so that state might gain up to some tenths of an eV by relaxing."]}, "run_times": {"this_property": ["Our DFT code, r²SCAN DFPT permittivity and Born charges with their ground state (8 atoms, 200 k-points, further k-points of its own for the field's response): 3.0 min on 4 vCPUs (Intel Xeon 6975P-C).", "Our DFT code, RPA@r²SCAN dielectric matrix at one q-point with its ground state (8 atoms, 4 k-points, 827 empty bands, 150 eV screening cutoff): 19 s on 16 vCPUs (AMD EPYC).", "Our DFT code, DD-RSH-CAM single point, 2 runs (8 atoms, 75 k-points): 39 to 50 s each on 16 vCPUs (AMD EPYC).", "Our DFT code, DD-RSH-CAM's screened stand-in single point with band energies (8 atoms, 75 k-points, bands at 3 k-points): 1.7 min on 16 vCPUs (AMD EPYC).", "Our DFT code, r²SCAN single point, 2 runs (8 atoms): 6 s (75 k-points) and 17 s (200 k-points) on 4 vCPUs.", "Our DFT code, r²SCAN single point with band energies, 3 runs (8 atoms): from 8 s (5×5×5 k-mesh, bands at 4 k-points) to 18 s (147 k-points, bands at 71 k-points) on 4 vCPUs, summing to 35 s.", "Our DFT code, HSE06 single point with band energies (8 atoms, 75 k-points, bands at 3 k-points): 89 s on 16 vCPUs (AMD EPYC).", "Our DFT code, HSE06 single point (8 atoms, 75 k-points): 22 s on 16 vCPUs (AMD EPYC).", "Our DFT code, r²SCAN DFPT Γ-point phonons, permittivity and Born charges with their ground state (8 atoms, 200 k-points, further k-points of its own for the field's response): 2.7 min on 4 vCPUs (AMD EPYC 9R45).", "pydefect, finite-size charge corrections, 27 runs: 1 to 3 s each on 4 vCPUs (AMD EPYC), summing to 62 s.", "Its runs, timed or not, include those on the perfect crystal, and the semilocal search for the defect's structures."]}}